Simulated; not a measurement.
{"formula": "TiGaAl2", "space_group": "I4/mmm", "property": "optical response and colour of a metal", "method": {"name": "r²SCAN", "program": "dft", "known_error": "In our tests on 21 metals, its reflectance near 633 nm missed the measured one by 4 percentage points in the median, but by 19 to 28 in copper, TiN and AuAl₂, and in an earlier test by 38 in VN."}, "notes": ["The spectrum is that of independent particles, without local fields or spin–orbit coupling. The free electrons' damping isn't calculated, but taken as 0.1 eV. The transitions between bands are smeared by 0.1 eV, and their lifetimes, which would smooth peaks and dips, are left out.", "A reflectance is a flat surface's at normal incidence, and the colour is that of its mirror reflection in daylight. They and ε are means over polarisations. The film is free-standing and has that mean ε, and the sunlight is AM1.5G. The sphere is far smaller than the wavelength, and a value for a range is a mean over photon energy.", "The lowest plasmon is taken as the first energy at which ε₁ rises through zero with an ε₂ under 2, or under 5 if that zero is sharp. The strongest peak of energy loss can lie far higher. Over 8 eV ε₁ often grazes zero, so the plasmon can be many eV wide, and another zero could have counted. Its energy hasn't been tested against measurement."], "structure": {"cell": {"a": 3.793, "c": 8.684}, "sites": [["Ti", "2a", 0, 0, 0], ["Ga", "2b", 0, 0, 0.5], ["Al", "4d", 0, 0.5, 0.25]], "relaxed_in": "r²SCAN", "starting_structure": "a calculated one, made by putting other elements into a structure from the Materials Project or the Crystallography Open Database and relaxing it with the learned potential PET-OMat"}, "values": {"unscreened_plasma_energy_of_free_electrons_eV": 4.59, "least_unscreened_plasma_energy_over_polarisations_eV": 4.21, "polarisation_of_plasmon_and_onset": "across c", "lowest_plasmon_eV": 15.98, "interband_onset_eV": null, "reflectance_percent": {"450 nm": 53, "550 nm": 56, "633 nm": 50, "650 nm": 49}, "permittivity_at_633_nm": {"ε1": 16, "ε2": 21}, "interband_ε2": {"0.5 eV": 22, "0.75 eV": 14, "1 eV": 11, "1.25 eV": 12, "1.5 eV": 19, "2 eV": 21, "3 eV": 23, "5 eV": 19}, "colour_CIELAB": {"L*": 79, "a*": -4, "b*": 1, "C*": 4}, "sunlight_absorbed_by_an_opaque_piece_percent": 48, "daylight_through_a_10_nm_film_percent": 15, "width_of_hyperbolic_range_eV": 0.0, "absorption_of_a_small_sphere_in_water_um2_per_um3": {"400 to 700 nm": 8.5, "700 to 1350 nm": 4.7}, "mean_interband_ε2_from_800_to_2500_nm": 15}, "ground_state": {"method": "r²SCAN", "program": "dft", "energy_above_hull_meV_per_atom": 0, "magnetic_order": "none"}, "notes_on_the_results": {"notes": ["The free electrons' plasma energy is 4.59 eV (4.8 across c and 4.2 along c). The plasmon is given for light polarised across c, where the crystal conducts best. That polarisation's ε₁ first rises through zero at 1.01 eV, but with an ε₂ of 15 that is too damped to count as a plasmon. The lowest zero that is sharp, or has little loss, is the plasmon at 15.98 eV.", "Up to 8 eV, the mean ε₂ of the transitions between bands has local peaks of 30 at 2.3 eV and 25 at 4.5 eV. For light polarised across c, the ε₂ of the transitions between bands is already over 1 at 0.3 eV, the lowest energy that is looked at, so no onset is given. A clear window, in which it stays under 1 just above the plasmon, is looked for only where the plasmon lies under 5 eV.", "At 633 nm, depending on the polarisation, it reflects 47% across c and 56% along c, a contrast of 9 points.", "Between 0.5 and 5 eV, a small sphere of it in water absorbs with its most prominent peak at 0.96 eV, where its cross-section for each volume is 6.6 μm² per μm³ and ε is −2.5 + 15i for the polarisation that absorbs most. By 5 eV that cross-section has risen further, to 25. The sphere's plasmon needs ε₁ near −3.5 and a small ε₂.", "From 4.21 eV to 4.48 eV, ε₁ is negative for one polarisation and positive for another, and that is the widest of several such stretches. But to count as hyperbolic it has to be larger in size than ε₂ in both, and no such range is 0.05 eV wide. Within that stretch it comes nearest at 4.41 eV, where ε is −2.5 + 22i across c and 3.8 + 32i along c."]}, "run_times": {"this_property": ["r²SCAN single point with independent-particle optics (4 atoms, 972 k-points, 486-point k-mesh for the optics, 41 bands, k·p interpolation between the k-points): 23 s on 4 vCPUs (AMD EPYC)."]}}